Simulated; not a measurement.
{"formula": "In2Cr2TiS6", "space_group": "C2/m", "property": "band gap", "method": {"name": "HSE06, without phonons or spin–orbit coupling", "program": "dft", "known_error": "In our tests on 44 magnetic insulators of 3d metals, HSE06 missed the measured gap, mostly an edge of absorption, by 0.7 eV on average, and was usually too wide."}, "notes": ["Whether the gap is direct is judged in the zone of the magnetic cell, which is twice as large as the crystal's primitive cell and folds its bands.", "HSE06 can open a false gap in a magnetic chalcogenide, pnictide or intermetallic compound of V, Cr, Fe, Co or Ni that is really a metal, or make a real gap far too wide: in one of our tests three times the measured one.", "HSE06 with spin–orbit coupling isn't set up here for magnets.", "Spin–orbit coupling, which is left out, may change this gap.", "The remaining notes are on the crystal's structure and ground state.", "r²SCAN can choose the wrong magnetic order, or give one to a crystal that really has none."], "caution": "The crystal's structure or ground state is in some doubt; see the notes after the results.", "values": {"band_gap_eV": 0.8, "gap_type": "indirect", "least_direct_gap_eV": 0.89, "band_gap_with_spin_orbit_eV": null}, "structure": {"cell": {"a": 6.035, "b": 10.507, "c": 7.619, "beta": 105.29}, "sites": [["In", "4g", 0, 0.1633, 0], ["Cr", "4h", 0, 0.3316, 0.5], ["Ti", "2c", 0, 0, 0.5], ["S", "4i", 0.2766, 0, 0.3168], ["S", "8j", 0.2289, 0.1674, 0.6846]], "relaxed_in": "r²SCAN", "starting_structure": "a calculated one from the Alexandria database"}, "ground_state": {"method": "r²SCAN", "program": "dft", "energy_above_hull_meV_per_atom": 58, "band_gap_eV": 0.37, "magnetic_order": "antiferromagnetic", "kind_of_order_is_decided_in_this_method": false}, "notes_on_the_results": {"notes": ["The remaining notes are on the crystal's structure and ground state.", "In its magnetic order, a distortion strains the crystal by up to 0.2% and shifts atoms by up to 0.01 Å, which is averaged out in the structure that is given."]}, "run_times": {"this_property": ["HSE06 single point with band energies (22 atoms, 18 k-points, bands at 7 k-points, spin-polarised): 90 s on 16 vCPUs (AMD EPYC).", "PBEsol+U single point (22 atoms, 8 k-points, spin-polarised): 18 s on 4 vCPUs (AMD EPYC).", "HSE06 single point (22 atoms, 18 k-points, spin-polarised): 8.3 min on 16 vCPUs (AMD EPYC).", "Together these used 2.6 vCPU-hours."]}}